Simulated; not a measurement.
{"reaction": "TeH(OH) → TeH + OH", "what": "Loss of OH from hydrido(hydroxo)tellurium as a radical, in the gas", "ligands": {"OH": "hydroxo"}, "about": "Each species is calculated as one uncharged molecule in vacuum, in its lowest form found, whatever its form in a real solid, liquid or vapour. Molecules are chosen to fill series, and some have never been made.", "series": ["Loss of OH from MH(OH) as a radical, in the gas", "Loss of X from TeHX as a radical, in the gas", "Loss of OH from Te(OH)Z as a radical, in the gas"], "method": {"program": "The DFT code, in Gaussian basis sets, with all electrons and scalar relativity (X2C).", "structures": "Shapes, conformers and spins were searched with the learned potential OrbMol-v2. The lowest few of each spin were then relaxed in PBE0-D3(BJ), which also gave the harmonic vibrations. That used x2c-TZVPPall on C and H, and the energies' basis on other atoms.", "energies": "Single points on those structures, each with a search for lower electronic states, in x2c-TZVPPall (quadruple zeta from K on) with added diffuse functions, and with no counterpoise correction. Open shells are unrestricted, and so is a singlet where that lowers it. Each species has the spin that is lowest in ωB97M-V, which is the main method. ωB97M(2) is a double hybrid.", "CCSD(T)": "On restricted Hartree–Fock orbitals, in x2c-TZVPPall, plus MP2's change on going to x2c-QZVPPall with added diffuse functions. Hf to Hg instead have cc-pwCVTZ-PP and cc-pwCVQZ-PP, with core potentials. The valence is correlated, with any shells just under it, and the rest is frozen. It isn't extrapolated to a complete basis.", "thermal_terms": "An ideal gas at 1 bar, of rigid rotors with PBE0-D3(BJ)'s unscaled harmonic vibrations. The entropy of modes under about 100 cm⁻¹ is damped by Grimme's formula. Only one conformer counts, so entropies and free energies of floppy molecules are rough. All the methods share these terms, and the spin–orbit shift.", "charges_and_bond_orders": "Intrinsic charges and spin populations come from the DFT code's own form of intrinsic atomic orbitals, and bond orders are Wiberg–Mayer indices in similar orbitals.", "spin_orbit_coupling": "Its shift is that of self-consistent two-component PBE0, in a triple-zeta basis with spin–orbit core potentials on heavy atoms. A light degenerate radical has its first-order lowering instead, and a free F, Cl or Br atom has its hydride's shift plus that lowering (an atom's from the DFT code's built-in PBE atom)."}, "check_against_measurements": "This reaction counts as unchecked, as the check had too few cases like it. On 36 measured main-group bond enthalpies (nearly all to H, halogens or alkyls, and none of them to Ga or In), ωB97M-V is off by a mean of 10 kJ/mol (3.1%), and passes the marks that were set beforehand.", "check_of_the_search": "Of 139 random reactions that were searched again, with 2.5 times the effort and other random starts, 0 of 263 species and 2 of 32 saddles came out over 4 kJ/mol lower. The largest fall in a barrier was 41 kJ/mol (13%). The reaction enthalpies moved by a mean of 0.1 kJ/mol (0.04%). That leaves out 1 whose repeat hadn't ended.", "doubts": ["TeH has a degenerate ground state, whose spin–orbit lowering (about 22 kJ/mol to first order) is treated only roughly, and may be missed in part or wholly. Every method shares that error."], "products_less_reactants": {"enthalpy_at_298_K_kJ_per_mol": {"ωB97M-V": 245.5, "PBE0-D3(BJ)": 243.0, "r²SCAN-D4": 241.4, "ωB97M(2)": 253.6, "CCSD(T)": 247.2}, "agreement": "The 5 values agree on its sign. They span 12 kJ/mol, or 5% of ωB97M-V's.", "its_parts_kJ_per_mol": {"ωB97M-V electronic energy": 280.3, "spin–orbit shift": -24.4, "PBE0-D3(BJ) zero-point energy": -16.9, "heating to 298 K": 6.4}, "PBE0-D3(BJ)_entropy_at_298_K_J_per_mol_K": 124, "ωB97M-V_Gibbs_energy_at_1_bar_kJ_per_mol": {"298 K": 208, "500 K": 183, "700 K": 158}, "D3(BJ)_dispersion's_part_of_PBE0's_value_kJ_per_mol": 2.9}, "the_broken_bond_in_PBE0-D3(BJ)": {"ligand": "OH", "distances_Å": {"Te–O": 1.964}, "bond_order": 0.84, "relaxed_force_constant_N_per_m": 325, "ligand's_intrinsic_charge_e": -0.42, "ligand's_Bader_charge_e": -0.55, "electronic_energy_to_part_the_unrelaxed_fragments_kJ_per_mol": 278, "their_relaxation_afterwards_kJ_per_mol": {"the rest": 0, "the ligand": 0}}, "ceilings_on_the_rate": {"method": "A rough ceiling, as no path was searched: the equilibrium constant, times the rate at which the two products would rejoin if every collision of hard spheres 5 Å across did so, and at most kT/h. A barrier to rejoining, a change of spin or the need to line up makes the real rate lower, perhaps by powers of ten. It's the forward rate alone, in the high-pressure limit, so a small molecule at a reactor's pressure can be far slower, and a surface far faster. The rates aren't checked against measurements, and an error of 10 kJ/mol changes one 8-fold at 300 °C. The methods share their entropies, whose error can be tenfold too, and isn't in the spread.", "200 °C": {"log10_of_the_rate_per_s": {"ωB97M-V": -10.6, "PBE0-D3(BJ)": -10.3, "r²SCAN-D4": -10.1, "ωB97M(2)": -11.5, "CCSD(T)": -10.8}, "spread_across_methods_in_powers_of_ten": 1.3, "in_ωB97M-V": {"set_by": "the products' parting", "ΔH_kJ_per_mol": 246, "log10_of_the_prefactor_of_exp(−ΔH/RT)_per_s": 16.6}}, "300 °C": {"log10_of_the_rate_per_s": {"ωB97M-V": -5.9, "PBE0-D3(BJ)": -5.6, "r²SCAN-D4": -5.5, "ωB97M(2)": -6.6, "CCSD(T)": -6.0}, "spread_across_methods_in_powers_of_ten": 1.1, "in_ωB97M-V": {"set_by": "the products' parting", "ΔH_kJ_per_mol": 247, "log10_of_the_prefactor_of_exp(−ΔH/RT)_per_s": 16.6}}, "400 °C": {"log10_of_the_rate_per_s": {"ωB97M-V": -2.6, "PBE0-D3(BJ)": -2.4, "r²SCAN-D4": -2.3, "ωB97M(2)": -3.2, "CCSD(T)": -2.7}, "spread_across_methods_in_powers_of_ten": 0.9, "in_ωB97M-V": {"set_by": "the products' parting", "ΔH_kJ_per_mol": 246, "log10_of_the_prefactor_of_exp(−ΔH/RT)_per_s": 16.5}}}, "species": [{"species": "TeH(OH)", "name": "hydrido(hydroxo)tellurium", "formula": "H2OTe", "spin": "singlet", "starts_relaxed": {"by the learned potential": 24, "by DFT, until clearly higher": 3}, "in_PBE0-D3(BJ)": {"bonds_to_the_centre": [{"ligand": "H", "count": 1, "distances_Å": {"Te–H": 1.667}, "bond_order": 0.96, "relaxed_force_constant_N_per_m": 261, "ligand's_intrinsic_charge_e": -0.03}, {"ligand": "OH", "count": 1, "distances_Å": {"Te–O": 1.964}, "bond_order": 0.84, "relaxed_force_constant_N_per_m": 325, "ligand's_intrinsic_charge_e": -0.42}], "angles_degrees": {"H–Te–O": [95]}, "centre's_charge_e": {"intrinsic": 0.45, "Bader": 0.78}, "dipole_moment_D": 1.42, "highest_filled_level_eV": -6.46, "orbital_gap_eV": 4.57, "zero_point_energy_kJ_per_mol": 52.3, "entropy_at_298_K_J_per_mol_K": 272, "strongest_harmonic_infrared_bands_[cm⁻¹,km/mol]": [[392, 68], [616, 62], [1030, 48], [2110, 64], [3883, 104]], "atoms_Å": "Te 0.000 0.000 0.000; H -1.595 0.044 0.483; O 0.729 -0.333 1.793; H 0.894 0.516 2.210"}}, {"species": "TeH", "name": "tellurium monohydride", "formula": "HTe", "spin": "doublet", "⟨S²⟩_in_ωB97M-V": 0.753, "starts_relaxed": {"by the learned potential": 8, "by DFT, until clearly higher": 1}, "in_PBE0-D3(BJ)": {"bonds_to_the_centre": [{"ligand": "H", "count": 1, "distances_Å": {"Te–H": 1.659}, "bond_order": 1.0, "relaxed_force_constant_N_per_m": 273, "ligand's_intrinsic_charge_e": 0.0}], "centre's_charge_e": {"intrinsic": 0.0, "Bader": 0.21}, "centre's_intrinsic_spin_population": 1.03, "dipole_moment_D": 0.15, "highest_filled_level_eV": -6.45, "orbital_gap_eV": 2.22, "zero_point_energy_kJ_per_mol": 12.9, "entropy_at_298_K_J_per_mol_K": 213, "strongest_harmonic_infrared_bands_[cm⁻¹,km/mol]": [[2153, 36]], "atoms_Å": "Te 0.000 0.000 0.000; H -0.089 0.366 1.616"}}, {"species": "OH", "name": "hydroxyl radical", "formula": "HO", "smiles": "[OH]", "spin": "doublet", "⟨S²⟩_in_ωB97M-V": 0.753}], "run_times": ["search over shapes, conformers and spins, with the learned potential OrbMol-v2, 3 runs (2 to 4 atoms): 10 to 20 s each on 4 vCPUs (AMD EPYC, Intel Xeon).", "PBE0-D3(BJ) relaxations and vibrations, in the DFT code, 3 runs (2 to 4 atoms): 5 to 65 s each on 4 vCPUs (AMD EPYC).", "single points in four functionals, with PBE0's charges and bond orders, in the DFT code, 3 runs (2 to 4 atoms): 8 to 40 s each on 4 vCPUs (AMD EPYC).", "PBE0 single points without and with spin–orbit coupling, in the DFT code, 3 runs (2 to 4 atoms): 4 to 6 s each on 4 vCPUs (AMD EPYC).", "CCSD(T) in a triple-zeta basis, and MP2 in a quadruple-zeta one, in the DFT code, 3 runs (2 to 4 atoms): 3 to 12 s each on 4 vCPUs (AMD EPYC).", "PBE0-D3(BJ) single points of the two unrelaxed fragments, in the DFT code (2 atoms): 5 s on 4 vCPUs (AMD EPYC)."]}